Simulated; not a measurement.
{"formula": "SrAl2O4", "space_group": "P6_122", "property": "piezoelectric response", "method": {"name": "r²SCAN, from the Berry phases and stresses of strained cells, the Born charges and the vibrations at Γ, at 0 K", "program": "dft", "known_error": "In our tests of r²SCAN on three crystals like wurtzite, d₃₃ was 2 to 20% from the measured one, and a soft crystal's coefficients, or those whose electrons' and atoms' parts largely cancel, can be much further off."}, "notes": ["The remaining notes are on the crystal's structure and ground state.", "The gap in r²SCAN is typically 20 to 30% too narrow, by our tests."], "caution": "Some of these results are doubtful; see the notes after them.", "values": {"largest_longitudinal_e_C_per_m2": null, "largest_longitudinal_d_pC_per_N": null, "largest_shear_d_pC_per_N": null, "size_of_hydrostatic_d_pC_per_N": null, "largest_longitudinal_g_mV_m_per_N": null, "largest_thickness_coupling_k2_percent": null, "largest_shear_thickness_coupling_k2_percent": null, "largest_clamped_film_e31f_C_per_m2": null, "largest_harvesting_figure_GPa": null, "e_C_per_m2": null, "d_pC_per_N": null}, "structure": {"cell": {"a": 5.131, "c": 25.206}, "sites": [["Sr", "6b", -0.0018, -0.0036, 0.25], ["Al", "12c", 0.2931, 0.6427, 0.6487], ["O", "6a", 0.6616, 0, 0], ["O", "6b", 0.4201, 0.8402, 0.25], ["O", "12c", 0.0096, 0.3692, 0.1837]], "relaxed_in": "r²SCAN", "starting_structure": "a calculated one from the Alexandria database"}, "ground_state": {"method": "r²SCAN", "program": "dft", "energy_above_hull_meV_per_atom": 11, "magnetic_order": "none"}, "notes_on_the_results": {"notes": ["No reliable coefficients were found. A vibration at Γ is imaginary, at 59i cm⁻¹, so in r²SCAN the crystal would distort, unless zero-point motion or heat holds it. The response to a strain is given only at a minimum. That vibration's kinetic energy is 76% O and 19% Sr. Moving the atoms along the vibration at 59i cm⁻¹ would lower the space group to P6_1.", "The remaining notes are on the crystal's structure and ground state.", "The crystal lies 11 meV per atom above another structure of this formula, a measured one (COD 2002284) in space group P2_1."]}, "run_times": {"this_property": ["r²SCAN DFPT Γ-point phonons, permittivity and Born charges with their ground state (42 atoms, 25 k-points, further k-points of its own for the field's response): 81 s on 16 vCPUs (AMD EPYC)."]}}